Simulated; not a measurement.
{"formula": "Na2CuRhF8", "space_group": "C2/m", "property": "magnetic ground state among collinear orders", "method": {"name": "r²SCAN+U (U = 3 eV on Cu)", "program": "dft", "known_error": "It can choose the wrong order, or give one to a crystal that really has none, and on three antiferromagnets of divalent Cu in our tests, r²SCAN with a U made the strongest coupling 1.3 to 1.9 times the measured one. Its competing phases and elements may have used any of our builds. Put on one zero, their energies agreed within 0.13 meV per atom in nine of ten, but about one magnetic run in fifty ended in another state."}, "notes": ["The moments are spins alone, and a site's is that within a sphere whose radius is about 0.4 of its atom's shortest bond. That holds only a third to three quarters of a 4d or 5d ion's spin.", "A label such as F4 counts that element's sites, in the structure's order.", "Where Cu is beyond divalent, the gap and the moments can be false: r²SCAN with a U gave both to LaCuO₃, whose films are paramagnetic metals (Wang et al., arXiv:2504.07369, 2025)."], "caution": "Some of these results are doubtful; see the notes after them.", "values": {"magnetic_order": "ferromagnetic", "kind_of_order_is_decided_in_this_method": false, "net_moment_μB_per_formula_unit": 2.0, "magnetisation_T": 0.15, "site_moments_μB": {"Cu": 0.77, "Rh": 0.58, "F4": 0.07, "F1": 0.05, "F2": 0.07}, "list_of_orders": [{"order": "spins opposed in none of the Cu–Rh pairs at 3.29 Å and half of the Cu–Cu pairs at 4.91 Å", "energy_meV_per_magnetic_atom": -0.1}, {"order": "parallel spins", "energy_meV_per_magnetic_atom": 0}, {"order": "spins opposed in none of the Cu–Rh pairs at 3.29 Å and all of the Cu–Cu pairs at 4.91 Å", "energy_meV_per_magnetic_atom": 0.1}, {"order": "spins opposed in all of the Cu–Rh pairs at 3.29 Å and half of the Cu–Cu pairs at 4.91 Å", "energy_meV_per_magnetic_atom": 2.0}, {"order": "Cu opposed to Rh (spins opposed in all of the Cu–Rh pairs at 3.29 Å and none of the Cu–Cu pairs at 4.91 Å)", "energy_meV_per_magnetic_atom": 2.1}]}, "structure": {"cell": {"a": 7.147, "b": 6.728, "c": 6.588, "beta": 92.45}, "sites": [["Na", "4i", 0.4865, 0, 0.2392], ["Cu", "2a", 0, 0, 0], ["Rh", "2c", 0, 0, 0.5], ["F", "4g", 0, 0.2715, 0], ["F", "4h", 0, 0.2814, 0.5], ["F", "4i", 0.1646, 0, 0.2684], ["F", "4i", 0.1909, 0, 0.7095]], "relaxed_in": "r²SCAN+U (U = 3 eV on Cu)", "starting_structure": "a calculated one from the Alexandria database"}, "ground_state": {"method": "r²SCAN+U", "program": "dft", "energy_above_hull_meV_per_atom": 24}, "notes_on_the_results": {"notes": ["By their coarse meshes of k-points, the list's energies can be several meV off.", "The crystal's relaxation began in space group P-1 with 12 atoms in the primitive cell, and ended within 0.03 Å of the higher symmetry of space group C2/m.", "The magnetic order is undecided, since the lowest states are too close to rank with confidence. One of them has opposed spins and no net moment, and the values are for another.", "No state is clearly lower than this one, of those found from ten collinear starts. The list's distances and energies, per Cu or Rh atom, are from rougher runs with fewer k-points, on the structure relaxed from parallel spins. With the two compared states relaxed and with the full k-points, the best other state lies 0.1 meV per Cu or Rh atom lower. That is so slight that parallel spins are shown by convention. The list leaves out further states, from +1.1 up.", "The electrons with a U may settle in several states, and this is the lowest that a search found in this cell.", "The crystal has moments on Rh, which has no U, and in our tests on such compounds the gap in r²SCAN+U was typically a third of HSE06's.", "The ground state leaves out spin–orbit coupling, which is strong on Rh, and can change or remove the moments, and with them the order and any gap."]}}